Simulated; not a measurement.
{"step": "Ti(N(CH3)2)2* → Ti(CH3NCH2)(N(CH3)2)* + H*", "face": "TiSi(210)", "about": "Part of a network of reactions for the thermal atomic layer deposition of TiSi on itself. The slab was cut from the crystal at rev-vdW-DF2's lattice (a = 6.520, b = 3.632, c = 4.994 Å), and is 8.2 Å thick, with its lowest 56% of atoms held and Si outermost. In rev-vdW-DF2 it had the lowest surface energy of 38 endings of 9 low-index faces that aren't polar, each in its smallest cell, at chemical potentials midway between those of the film's equilibria with its two neighbouring solids. In rev-vdW-DF2's tests of this slab with Cl, CO and an adatom, a finer k-mesh than the energies' moved an energy of adsorption by up to 0.005 eV (0.3%), a wider cell (where the site was the same) by 0.006 eV (0.4%), and more held layers by 0.03 eV (1.6%), where the percentages are of those energies' mean size.", "method": "Plane-wave PAW DFT in our DFT code. rev-vdW-DF2 made the structures and vibrations, from starts that learned potentials proposed, and r²SCAN+rVV10, optB88-vdW and RPBE are single points on those structures. optB88-vdW is close kin to rev-vdW-DF2, so their agreement shows little, and RPBE has no dispersion, so it binds large fragments too weakly. A star marks what is adsorbed. Each fragment is alone in its cell on a clean face, where a film that grows is crowded and rough. Energies are electronic, with no zero-point energy unless they say so. The slab is Ti32Si32, with its lowest 36 atoms held, in a cell of 0.97 nm² by 27.5 Å, with a dipole correction. Its k-mesh is 2×2 shifted for structures and 3×3 shifted for energies, which are extrapolated from a Gaussian smearing of 0.2 eV. Each energy had a search for lower electronic states. rev-vdW-DF2's also tested for a magnet, and the other methods have spin only where it found one. Wavenumbers are with the slab held still, so by the reduced mass the stretch of a bond to one of its atoms is too low, by up to about half where that atom is much the lighter. Reactants and products are each at their lowest found, and apart, from runs that aren't among those timed here. Atoms count as bonded within 1.22 times the sum of their covalent radii plus 0.1 Å, and hollows of different stacking aren't told apart.", "search": "The learned potential PET-MAD began 18 scans and 40 guesses with the bonds half made, and refined the lowest, which it also tried at 24 other places. Another learned potential climbed from 32 copies of the lowest tops. DFT tried 4 of the lowest paths, and a lower one may exist. Moves between sites and conformers are taken to be faster than the step. One calculator jumped between all these structures, which is the likely cause of any warning on its trajectory's energy.", "known_errors": ["Against 15 barriers of small molecules on Ru, Rh, Ir and NiAl, derived from measurements (three are those of functionals that match molecular beams, one of them RPBE), the mean absolute error was 0.41 eV (46% of the mean size) in rev-vdW-DF2, 0.50 (55%) in r²SCAN+rVV10, 0.35 (39%) in optB88-vdW and 0.16 (18%) in RPBE. On average rev-vdW-DF2 put the 7 from the gas 0.56 eV (77%) too low, the 5 splittings on the surface 0.29 eV (31%) too low and the 3 recombinations 0.28 eV (22%) too high. In rev-vdW-DF2, 29 differences between them of over 0.2 eV (0.87 on average) were 58% off, and 86% had the right sign. So rev-vdW-DF2 missed our pass mark (0.2 eV and 25%, with differences under 50% off and 85% right in sign). RPBE met it. Trends between faces are barely tested. No measured case had a halogen, a precursor or a large ligand, or was on Mo or a silicide.", "In all 26 whole reactions that were checked against tabulated enthalpies (of metal halides, carbonyls and RuO₄), all four methods put the way from the gaseous precursor to the film too far uphill, by a mean 1.6 to 1.9 eV a molecule (47% to 57% of the mean size). Their spread doesn't show this error, and how it's shared among the steps is unknown.", "A random 162 steps were searched again on PET-MAD alone, about three times as hard and from another seed. In rev-vdW-DF2 its top was over 0.1 eV lower (about 14% of a typical barrier) in 24, and that much higher in 11. Only 10 of the lower ones were converged saddles that lead to the products, and those were at most 0.5 eV lower.", "As a test of the program alone, VASP made r²SCAN+rVV10 single points on the same structures for 1099 steps of smaller fragments without spin. Its barriers differed from our DFT code's by a mean 0.004 eV (0.6% of their mean size), and by at most 0.03."], "outcome": "The top is a saddle that was converged on DFT's forces, with a negative curvature along its mode. DFT relaxations from its two sides gave the structures before and after it. Those could stop at 0.05 eV/Å, so either may be a shelf and no true minimum.", "top_above_the_reactants_eV": {"rev-vdW-DF2": 0.67, "r²SCAN+rVV10": 0.73, "optB88-vdW": 0.69, "RPBE": 0.76, "range": "0.09 eV, 13% of their mean size (0.06 eV without RPBE)"}, "reaction_energy_eV": {"rev-vdW-DF2": 0.11, "r²SCAN+rVV10": 0.1, "optB88-vdW": 0.11, "RPBE": 0.21, "range": "0.11 eV, 83% of their mean size (0.01 eV without RPBE)", "signs": "agree"}, "rates": {"about": "By transition-state theory, at kT/h over the highest in free energy of the top and the two sides, with no tunnelling, diffusion or count of equivalent paths. Where two fragments meet, a constant is per site, and is to be multiplied by both coverages. The adsorbate's atoms vibrate harmonically on a rigid slab, with imaginary modes and those under 50 cm⁻¹ raised to that, which understates the entropy of what is loosely bound.", "°C": [200, 300, 400], "forward": {"rev-vdW-DF2_zero_point_change_to_the_top_eV": -0.15, "rev-vdW-DF2_prefactor_over_the_top_at_300_°C_per_s": "3.9e+12", "log10_rate_constant_per_s": {"rev-vdW-DF2": [7.0, 8.0, 8.8], "r²SCAN+rVV10": [6.3, 7.4, 8.3], "optB88-vdW": [6.7, 7.8, 8.6], "RPBE": [6.0, 7.2, 8.0], "range": [1.0, 0.8, 0.8], "range_without_RPBE": [0.7, 0.6, 0.5]}}, "backward": {"rev-vdW-DF2_zero_point_change_to_the_top_eV": -0.01, "rev-vdW-DF2_prefactor_over_the_top_at_300_°C_per_s": "6.5e+12", "log10_rate_constant_per_s": {"rev-vdW-DF2": [7.0, 8.0, 8.8], "r²SCAN+rVV10": [6.1, 7.3, 8.1], "optB88-vdW": [6.7, 7.8, 8.6], "RPBE": [6.9, 8.0, 8.8], "range": [0.9, 0.7, 0.7], "range_without_RPBE": [0.9, 0.7, 0.7]}}}, "in_rev-vdW-DF2": {"apart": {"Ti(N(CH3)2)2*": "Ti to 2 Si and 3 Ti; N to 1 Ti (×2)", "Ti(CH3NCH2)(N(CH3)2)*": "Ti to 2 Si and 2 Ti; N to 1 Ti (×2)", "H*": "H to 1 Si and 2 Ti"}, "along_the_path": {"before": {"eV_against_the_top_on_the_structures_mesh": -0.67, "parting_C16–H17_Å": 1.14, "bonded": "Ti to 2 Si and 3 Ti; N to 1 Ti (×2)"}, "top": {"eV_against_the_top_on_the_structures_mesh": 0.0, "parting_C16–H17_Å": 1.65, "bonded": "Ti to 2 Si and 3 Ti; N to 1 Ti (×2)"}, "after": {"eV_against_the_top_on_the_structures_mesh": -0.32, "parting_C16–H17_Å": 2.37, "bonded": "Ti to 2 Si and 3 Ti; N to 1 Ti (×2); H to 1 Ti"}}, "at_the_top": {"bonds_to_the_slab_Å": {"Ti1–Si(s)": [2.43, 2.61], "Ti1–Ti(s)": [3.0, 3.02, 3.26], "N6–Ti(s)": [2.23], "N15–Ti(s)": [2.16]}, "own_bonds_Å": {"Ti1–C2": 2.62, "Ti1–N6": 2.06, "C2–N6": 1.47, "N6–C7": 1.47, "Ti1–N15": 2.12, "C11–N15": 1.47, "Ti1–C16": 2.19, "N15–C16": 1.42, "Ti1–H17": 1.8}, "bader_charge_e": -0.18, "bader_charges_e": {"Ti1": 1.41, "C2": 0.26, "N6": -1.18, "C7": 0.31, "C11": 0.31, "N15": -1.19, "C16": 0.15}, "work_function_eV": {"clean": 4.59, "with_it": 3.35}, "d_band_centre_of_the_bonded_atoms_when_clean_eV": 1.03, "largest_move_of_a_slab_atom_Å": 0.31, "wavenumbers_cm-1": "884i 72 89 105 119 129 149 184 193 199 217 236 248 257 289 293 371 400 427 485 507 562 777 877 921 1029 1040 1049 1053 1094 1106 1108 1140 1171 1194 1379 1384 1387 1403 1420 1421 1422 1436 1442 1451 1512 2819 2827 2861 2874 2883 2913 2917 2935 2981 2994 2996", "structure_Å": "Ti1 0.00 0.00 1.46; C2 2.24 -0.34 2.77; H3 3.32 -0.54 2.76; H4 1.89 -0.30 3.82; H5 2.14 0.67 2.31; N6 1.48 -1.33 1.99; C7 1.36 -2.58 2.74; H8 2.36 -3.04 2.91; H9 0.74 -3.30 2.19; H10 0.90 -2.42 3.74; C11 0.36 2.76 2.92; H12 -0.16 3.68 3.22; H13 1.33 3.04 2.49; H14 0.54 2.16 3.84; N15 -0.44 2.01 1.94; C16 -1.45 1.22 2.54; H17 -1.80 0.12 1.36; H18 -1.24 0.92 3.59; H19 -2.50 1.52 2.41; Si(s) 0.17 0.17 -0.96; Ti(s) -2.39 0.16 -0.76; Ti(s) 1.81 -1.76 -0.17; Ti(s) -0.41 2.51 -0.16; Si(s) -0.83 -1.94 -0.07"}}, "run_times": ["a search for a fragment's poses with the learned potential PET-MAD (83 atoms): 921 s on 16 vCPUs (Intel Xeon).", "a search for a step's saddles with the learned potential PET-MAD (83 atoms): 372 s on 16 vCPUs (AMD EPYC).", "rev-vdW-DF2 search for a saddle and its ends in our DFT code, with the learned potential PET-MAD choosing the steps, 2 runs (83 atoms): 400 to 456 s each on 16 vCPUs (AMD EPYC).", "rev-vdW-DF2 relaxation of a slab in our DFT code (64 atoms): 52 s on 16 vCPUs (Intel Xeon).", "rev-vdW-DF2 single point on a slab in our DFT code, with a search for lower electronic states, 3 runs (64 to 83 atoms): 33 to 511 s each on 16 vCPUs (AMD EPYC, Intel Xeon).", "r²SCAN+rVV10 single point on a slab in our DFT code, with a search for lower electronic states, 2 runs (64 to 83 atoms): 89 to 105 s each on 16 vCPUs (AMD EPYC).", "optB88-vdW single point on a slab in our DFT code, with a search for lower electronic states, 2 runs (64 to 83 atoms): 43 to 133 s each on 16 vCPUs (Intel Xeon).", "RPBE single point on a slab in our DFT code, with a search for lower electronic states, 2 runs (64 to 83 atoms): 28 to 33 s each on 16 vCPUs (AMD EPYC).", "searches for saddles and their ends with a learned potential, and not DFT (83 atoms): 16 s on one shared H100.", "rev-vdW-DF2 force constants of an adsorbate by finite differences in our DFT code, 4 runs (83 atoms): 331 to 1,207 s each on 16 vCPUs (AMD EPYC, Intel Xeon)."]}